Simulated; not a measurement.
{"formula": "Cs2Mg(SeO4)2·6H2O", "space_group": "P2_1/c", "property": "electric field gradients and quadrupole couplings", "method": {"name": "r²SCAN", "program": "dft", "known_error": "In our tests on 74 crystals, 83 quadrupole couplings of various elements lay typically 10% from the measured ones, and within 25% four times in five, though small ones can be far off."}, "notes": ["The gradients are for atoms at rest. Vzz is the tensor's principal value of largest size. A coupling is the size of eQVzz/h, for the isotope's tabulated quadrupole moment Q (Stone, IAEA, INDC(NDS)-0833, 2021). A site's number counts its element's sites in the structure's order.", "Our tests had no ²H. Where water or a CH₃, NH₃ or NH₄ group turns, a measured coupling is an average, and can be far smaller.", "The remaining notes are on the crystal's structure and ground state.", "The gap in r²SCAN is typically 20 to 30% too narrow, by our tests."], "caution": "Some of these results are doubtful; see the notes after them.", "values": {"sites": {"Cs": {"Vzz_1e21_V_per_m2": 3.94, "asymmetry": 0.21, "isotope": "133Cs", "quadrupole_coupling_size_MHz": 0.327, "highest_NQR_line_MHz": 0.07}, "Mg": {"Vzz_1e21_V_per_m2": -0.81, "asymmetry": 0.55, "Vzz_axis": "towards a neighbouring O", "isotope": "25Mg", "quadrupole_coupling_size_MHz": 3.91, "highest_NQR_line_MHz": 1.11}, "H1": {"Vzz_1e21_V_per_m2": 3.3, "asymmetry": 0.12, "isotope": "2H", "quadrupole_coupling_size_MHz": 0.228, "highest_NQR_line_MHz": 0.177}, "H2": {"Vzz_1e21_V_per_m2": 3.33, "asymmetry": 0.12, "isotope": "2H", "quadrupole_coupling_size_MHz": 0.23, "highest_NQR_line_MHz": 0.179}, "H3": {"Vzz_1e21_V_per_m2": 3.48, "asymmetry": 0.12, "isotope": "2H", "quadrupole_coupling_size_MHz": 0.24, "highest_NQR_line_MHz": 0.187}, "H4": {"Vzz_1e21_V_per_m2": 3.3, "asymmetry": 0.13, "isotope": "2H", "quadrupole_coupling_size_MHz": 0.228, "highest_NQR_line_MHz": 0.178}, "H5": {"Vzz_1e21_V_per_m2": 3.43, "asymmetry": 0.13, "isotope": "2H", "quadrupole_coupling_size_MHz": 0.237, "highest_NQR_line_MHz": 0.185}, "H6": {"Vzz_1e21_V_per_m2": 3.29, "asymmetry": 0.13, "isotope": "2H", "quadrupole_coupling_size_MHz": 0.227, "highest_NQR_line_MHz": 0.178}, "Se": {"Vzz_1e21_V_per_m2": -1.38, "asymmetry": 0.87}, "O1": {"Vzz_1e21_V_per_m2": -13.3, "asymmetry": 0.76, "isotope": "17O", "quadrupole_coupling_size_MHz": 8.22, "highest_NQR_line_MHz": 2.26}, "O2": {"Vzz_1e21_V_per_m2": 17.0, "asymmetry": 0.12, "isotope": "17O", "quadrupole_coupling_size_MHz": 10.5, "highest_NQR_line_MHz": 3.15}, "O3": {"Vzz_1e21_V_per_m2": -13.3, "asymmetry": 0.82, "isotope": "17O", "quadrupole_coupling_size_MHz": 8.21, "highest_NQR_line_MHz": 2.24}, "O4": {"Vzz_1e21_V_per_m2": 17.4, "asymmetry": 0.05, "isotope": "17O", "quadrupole_coupling_size_MHz": 10.8, "highest_NQR_line_MHz": 3.22}, "O5": {"Vzz_1e21_V_per_m2": -13.3, "asymmetry": 0.74, "isotope": "17O", "quadrupole_coupling_size_MHz": 8.24, "highest_NQR_line_MHz": 2.28}, "O6": {"Vzz_1e21_V_per_m2": 16.9, "asymmetry": 0.12, "isotope": "17O", "quadrupole_coupling_size_MHz": 10.5, "highest_NQR_line_MHz": 3.13}, "O7": {"Vzz_1e21_V_per_m2": 17.0, "asymmetry": 0.08, "isotope": "17O", "quadrupole_coupling_size_MHz": 10.5, "highest_NQR_line_MHz": 3.15}}}, "structure": {"cell": {"a": 6.473, "b": 12.997, "c": 9.483, "beta": 106.05}, "sites": [["Cs", "4e", 0.3477, 0.1487, 0.6332], ["Mg", "2a", 0, 0, 0], ["H", "4e", 0.0108, 0.6799, 0.6488], ["H", "4e", 0.0742, 0.5939, 0.7678], ["H", "4e", 0.0908, 0.1276, 0.2326], ["H", "4e", 0.3134, 0.0942, 0.2055], ["H", "4e", 0.3333, 0.5582, 0.4017], ["H", "4e", 0.3142, 0.6351, 0.5221], ["Se", "4e", 0.2597, 0.6447, 0.1013], ["O", "4e", 0.0068, 0.1062, 0.8347], ["O", "4e", 0.0404, 0.6859, 0.1413], ["O", "4e", 0.16, 0.1061, 0.1578], ["O", "4e", 0.1974, 0.5728, 0.9531], ["O", "4e", 0.2853, 0.5632, 0.4908], ["O", "4e", 0.4068, 0.5749, 0.2384], ["O", "4e", 0.4051, 0.7439, 0.0784]], "relaxed_in": "r²SCAN", "starting_structure": "a measured one from the Crystallography Open Database"}, "ground_state": {"method": "r²SCAN", "program": "dft", "energy_above_hull_meV_per_atom": 0, "magnetic_order": "none"}, "notes_on_the_results": {"notes": ["Where the asymmetry is near 1, Vzz's sign and axis say little."]}, "run_times": {"this_property": ["r²SCAN single point with electric field gradients (62 atoms, 48 k-points): 21 s on 16 vCPUs (AMD EPYC)."]}}